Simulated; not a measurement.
{"formula": "Ba3LaInW2O12", "space_group": "R3m", "property": "refractive index and optical absorption", "method": {"name": "r²SCAN by independent particles, moved to HSE06's gap, without excitons, local fields, phonons or spin–orbit coupling", "program": "dft", "known_error": "In our tests on 54 crystals with direct gaps over 1.2 eV, it missed the refractive index measured below the gap by 3% on average, while Abbe numbers were about a quarter too high, and absorption near the edge was often only half the measured."}, "notes": ["If p, d or f levels of W form a band edge, spin–orbit coupling mixes them, which can brighten a weak or forbidden transition, though not one that parity forbids. r²SCAN misplaces the f levels of La, so the transitions from or to them are unreliable.", "The onsets share the error of HSE06's gap. In our tests on 35 oxides of early transition metals to which it gave over 4 eV, HSE06's gap was always wider than the measured one, mostly an edge of absorption, by 1.0 eV on average.", "Coordinates of k are in the reciprocal axes of the conventional cell.", "The remaining notes are on the crystal's structure and ground state.", "In a wide-gap oxide of Ti, V, Nb, Ta, Mo or W, the gap in r²SCAN is typically 0 to 15% below the measured edge of absorption, by our tests."], "structure": {"cell": {"a": 5.733, "c": 27.614}, "sites": [["Ba", "3a", 0, 0, 0], ["Ba", "3a", 0, 0, 0.158], ["Ba", "3a", 0, 0, 0.5793], ["La", "3a", 0, 0, 0.4293], ["In", "3a", 0, 0, 0.2892], ["W", "3a", 0, 0, 0.7119], ["W", "3a", 0, 0, 0.8657], ["O", "9b", 0.1577, 0.8423, 0.9093], ["O", "9b", 0.161, 0.839, 0.7457], ["O", "9b", 0.1711, 0.8289, 0.4969], ["O", "9b", 0.1738, 0.8262, 0.3343]], "relaxed_in": "r²SCAN", "starting_structure": "a calculated one from the Materials Project"}, "values": {"refractive_index_at_long_wavelengths": 2.15, "electronic_permittivity": 4.63, "refractive_index_at_589_nm": 2.21, "refractive_index_at_589_nm_by_polarisation": {"across c": 2.22, "along c": 2.18}, "birefringence_at_long_wavelengths": 0.038, "birefringence_at_589_nm": 0.041, "abbe_number": 27, "onset_of_direct_absorption_at_1_per_μm_eV": 4.62, "onset_above_band_gap_eV": 0.14, "onset_of_direct_absorption_at_10_per_μm_eV": 4.94, "direct_absorption_at_589_nm_per_μm": 0, "efficiency_of_an_ideal_solar_cell_0.5_μm_thick_by_direct_absorption_percent": 0.0}, "ground_state": {"method": "r²SCAN", "program": "dft", "energy_above_hull_meV_per_atom": 50, "magnetic_order": "none"}, "notes_on_the_results": {"notes": ["Every transition is moved up by 1.09 eV, which makes the least direct gap 4.52 eV, as in HSE06. The band gap in HSE06 is 4.48 eV, and without phonons nothing is absorbed between the two.", "The transition across r²SCAN's least direct gap, at a point near k = (0.38, 0, 0.92), is weak: its Kane energy 2|p|²/m is 0.01 eV, as a mean over polarisations (0.02 across c and 0.00 along c). The first transition at that point whose mean Kane energy is 1 eV or more lies 1.13 eV higher.", "The polarisations' onsets lie close together: their spread, from where one reaches 1 per μm to where all do, is 0.03 eV.", "Up to 12 eV, the mean ε₂, smoothed by 0.1 eV, has peaks of 6.7 at 6.2 eV and 4.7 at 10.9 eV."]}, "run_times": {"this_property": ["HSE06 single point with band energies (19 atoms, 25 k-points, bands at 6 k-points): 32 s on 16 vCPUs (AMD EPYC).", "r²SCAN single point with independent-particle optics (19 atoms, 64 k-points, 171 bands, k·p interpolation between the k-points): 70 s on 4 vCPUs (AMD EPYC).", "r²SCAN single point with independent-particle optics (19 atoms, 64 k-points, 1 k-point for the optics, 67 empty bands): 26 s on 4 vCPUs (AMD EPYC).", "Together these used 15 vCPU-minutes."]}}